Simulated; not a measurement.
{"formula": "Hf3Co4Zn", "space_group": "R-3m", "property": "magnetic moments under pressure", "method": {"name": "r²SCAN, from cells of slightly less and more volume with the shape and atoms relaxed, at 0 K", "program": "dft", "known_error": "In our tests of r²SCAN on three strongly magnetic metals, the net moment's fall with pressure was within 12% of the measured one in two of them, but three times too small in YFe₂, and in 29 crystals whose d ln m/d ln V was 1 or more, another meta-GGA found no magnetic order in half, and typically differed by a factor of two in the rest."}, "notes": ["The values leave out spin–orbit coupling.", "The remaining notes are on the crystal's structure and ground state.", "r²SCAN puts the magnetic metals Cr, Fe and Co too low in energy beside many of their compounds, so one that has been made can seem unstable, most of all where that element is among its competing phases.", "r²SCAN can give a metal moments that are too large, or that the real one lacks, and can choose the wrong order."], "values": {"log_moment_slope_with_log_volume": 1.97, "hydrostatic_bulk_modulus_GPa": 159}, "structure": {"cell": {"a": 4.349, "c": 21.427}, "sites": [["Hf", "3a", 0, 0, 0], ["Hf", "6c", 0, 0, 0.2432], ["Co", "6c", 0, 0, 0.1225], ["Co", "6c", 0, 0, 0.3739], ["Zn", "3b", 0, 0, 0.5]], "relaxed_in": "r²SCAN", "starting_structure": "a calculated one from the Alexandria database"}, "ground_state": {"method": "r²SCAN", "program": "dft", "energy_above_hull_meV_per_atom": 6, "magnetic_order": "ferromagnetic"}, "notes_on_the_results": {"notes": ["With 2% less and more volume (steps of 0.02 in ln V), and the shape and atoms relaxed, in the same magnetic order, the pressure changes by +3.32 and −3.04 GPa, which is a bulk modulus of 159 GPa. Each 1% of volume changes a by 0.33% and c by 0.33%.", "The integral of the spin density's size, which is 0.77 μB per atom, changes by −3.88% when squeezed and by +3.99% when stretched, so d ln m/d ln V is 1.97. The net moment changes by +0.002 and −0.002 μB per formula unit."]}, "run_times": {"this_property": ["r²SCAN relaxation in a fixed cell, 5 runs (8 atoms, 864 k-points, spin-polarised): from 14 s (2 steps) to 27 s (4 steps) on 16 vCPUs (AMD EPYC), summing to 98 s."]}}